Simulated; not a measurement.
{"property": "core-level binding energies and their shifts (XPS)", "surface": "bare RuAl(110)", "species": "Ru(C6H6)(chd) ((benzene)(1,3-cyclohexadiene)ruthenium), adsorbed whole. Its Ru is bonded to 2 Al and 2 Ru of the surface; 4 of its C are each bonded to 1 Ru of the surface; 2 of its C are each bonded to 1 Al and 1 Ru of the surface. Within the adsorbate 6 Ru–C bonds opened.", "structure_from": "r²SCAN+rVV10 in our DFT code relaxed it, after a search with a learned potential. It's the lowest structure found in which the adsorbate stays whole, but the search also met a lower product of a reaction. In that functional it lies at -3.24 eV from the clean slab and the free adsorbate.", "series": ["Core levels after adsorption of compounds of Ru on bare RuAl(110), changing the ligands"], "slab": "The slab was cut from the bulk crystal, with 4 atomic layers. The lowest 2 are held at the bulk's places. Here its cell has 33 Ru, 32 Al, 12 C and 14 H in all, on 1.00 nm², which makes 1.00 of the added species per nm².", "definition": "A binding energy is the energy that takes one electron out of that atom's core shell, with the other electrons relaxed and the nuclei held, as in the main line of an X-ray photoelectron spectrum (XPS). It counts from the Fermi level. For a shift from a gas, the clean face's work function is added. A shift is this line less the other, so that a positive one is a higher binding energy. Its initial-state part is the change in the depth of the shell's Kohn–Sham level without a hole, and its final-state part is the rest, which is negative where the hole is better screened. Satellites, multiplets and vibrations are left out.", "method": "Plane-wave PAW DFT in VASP 6.6.1, in r²SCAN, RPBE and PBEsol, all on that one structure, with a cutoff of 450 eV, real-space projectors, Gaussian smearing of 0.15 eV, a Γ-centred 3×3 mesh, and the Coulomb kernel cut off across the vacuum. The PAW files are Ru, Al_GW, C and H. Each energy is the difference of two self-consistent total energies, with and without the hole (ΔSCF). The hole is spherical and has no spin, and the rest of the core is frozen. The runs have no spin. The electron goes to the Fermi level. Our own classical correction, for a charge and its mirror image with the calculated dipole, takes out the repulsion of the hole's periodic images. Charges are Bader's, from critic2, and count the hole's own. They're only a rough guide to a shift, since a hole makes its atom's basin swell, and the border between two atoms of one element moves easily. So a species' gain of Bader electrons overstates what the hole draws from the slab, most of all where its atom is bonded to the surface. A bond here is a distance within about 0.4 Å of the sum of two covalent radii.", "scale": "The calculation gives only differences, so each functional is made to match one measured line of each element, which no shift depends on: Ru 3d5/2 at 280 eV from the Fermi level in ruthenium (as given by the X-Ray Data Booklet); C 1s at 290.84 eV in CH4 gas (as given by Wang and Chong, 2025); Al 2p3/2 at 72.7 eV from the Fermi level in aluminium (as given by Preobrajenski et al., 2021).", "known_errors": "Our lab check was on faces of metals, clean and with atoms or small molecules. r²SCAN missed 19 measured shifts of the substrate's own top atoms by 0.07 eV on average, or 20% of their mean size (RPBE by 0.06 eV and PBEsol by 0.06 eV), and by 0.1 at most, and had the right sign in 15 of the 15 of 0.2 eV or more. It missed 34 binding energies by 0.20 eV on average, or 0.05% (RPBE by 0.26 eV and PBEsol by 0.27 eV), and by 0.7 at most. In a change of those from one species or surface to another it missed by 0.29 eV, or 23% of the changes' mean size. That met our own marks. It had no case like this one, with such a species on this sort of substrate, so these values' errors may be larger. A transition metal's own line in a compound is less sure: r²SCAN missed 6 measured shifts of Ti, Cr, Fe and Co between gases by 0.45 eV on average, or 18% (HSE06 by 0.30 eV). The scale of Ru and Al is set in a metallic crystal, and carries over to other materials less well. On such scales r²SCAN's binding energies of gases were off from measurements by -0.1 to +0.1 eV for Sn, -1.2 to -0.3 eV for Ti, -1.1 to -0.3 eV for Cr, +0.3 to +0.4 eV for Fe and +0.2 to +0.9 eV for Co (at most 0.3%), and no other element was tested. A distance between such a line and another element's has that error too, and shifts between like compounds should be surer. On the molecules by which we chose the PAW files, r²SCAN's shifts differed on average from those of all-electron PySCF, whose whole core relaxes, by 0.34 eV for Ru (5%; 3 molecules; 0.07 eV in the final-state part alone), 0.05 eV for C (1%; 10 molecules; 0.03 eV in the final-state part alone) and 0.15 eV for Al (6%; 6 molecules; 0.09 eV in the final-state part alone). In tests on Al, Cu or Ru, a line moved by 0.02 eV on average and 0.07 at most with the holes twice as far apart, at the same coverage (6 holes, in PBEsol); by 0.01 eV on average and 0.02 at most with a finer k-mesh (6 holes, in PBEsol); by 0.04 eV on average and 0.14 at most with a cutoff of 600 eV and exact projectors (6 holes, in r²SCAN). At the top of a tall species the holes' distance moved one by 0.11 eV. No thicker slab of a metal was tested. No shift of a surface species from a free molecule was checked against measurements, and such a one also has the error of the face's vacuum level. The lines are for this coverage, and include the field of the species in the other cells. In three PBEsol tests outside metals, a quarter of the coverage moved a line by 0.14 to 0.37 eV, or 14 to 27% of the species' change to the vacuum level. A line also depends on its structure: bonds 0.02 Å shorter moved one molecule's Hf 4f by 0.22 eV.", "doubts_on_the_structure": ["It counts as whole, but has 6 Ru–C bonds stretched by over 18%, and so has gone part of the way to a reaction."], "substrate": {"about": "Its own lines are of a hole in a supercell of 128 atoms of the bulk crystal, at the slab's calculated lattice. The scales' crystals have lattices of their own, so even a pure metal's line can differ a little from the one that sets its scale.", "binding_energy_eV": {"Ru 3d5/2": {"r²SCAN": 278.67, "RPBE": 278.71, "PBEsol": 278.68}, "Al 2p3/2": {"r²SCAN": 71.62, "RPBE": 71.71, "PBEsol": 71.67}}, "clean_face's_work_function_eV": {"r²SCAN": 4.75, "RPBE": 4.58, "PBEsol": 4.8}, "work_function_with_the_species_in_r²SCAN_eV": 3.61}, "lines": [{"line": "Ru 3d5/2", "atom": "Ru1", "which_is": "Ru in Ru(C6H6)(chd), bonded to 4 C, and to 2 Ru and 2 Al of the surface", "atoms_like_it_with_itself": 1, "bond_lengths_ang": {"C": [2.15, 2.15, 2.22, 2.23], "surface Ru": [2.35, 3.02], "surface Al": [2.55, 2.58]}, "height_over_the_clean_face's_outermost_heavy_atom_ang": 1.8, "binding_energy_eV": {"r²SCAN": 279.45, "RPBE": 279.45, "PBEsol": 279.43}, "shifts": [{"from": "the substrate's own line", "eV": {"r²SCAN": 0.78, "RPBE": 0.74, "PBEsol": 0.75}, "initial-state_part_in_r²SCAN_eV": 0.82, "final-state_part_in_r²SCAN_eV": -0.04}, {"from": "free Ru(C6H6)(chd)'s Ru bonded to 10 C", "eV": {"r²SCAN": -1.15, "RPBE": -1.26, "PBEsol": -1.11}, "initial-state_part_in_r²SCAN_eV": 1.5, "final-state_part_in_r²SCAN_eV": -2.65}], "in_r²SCAN": {"bader_charge_without_and_with_the_hole_e": [-0.15, -0.44], "species'_gain_of_bader_electrons_with_the_hole": 1.07, "correction_for_the_hole's_images_already_included_eV": 0.0}}, {"line": "C 1s", "atom": "C2", "which_is": "C in Ru(C6H6)(chd), bonded to H and 2 C, and to Al and Ru of the surface", "atoms_like_it_with_itself": 2, "bond_lengths_ang": {"H": [1.1], "C": [1.45, 1.52], "surface Al": [2.22], "surface Ru": [2.28]}, "height_over_the_clean_face's_outermost_heavy_atom_ang": 1.9, "binding_energy_eV": {"r²SCAN": 284.52, "RPBE": 284.54, "PBEsol": 284.66}, "shifts": [{"from": "free Ru(C6H6)(chd)'s C bonded to H, 2 C and Ru (the mean of 6 such atoms, at 290.33 eV in r²SCAN, which lie from 290.23 to 290.40)", "eV": {"r²SCAN": -1.06, "RPBE": -1.1, "PBEsol": -0.95}, "initial-state_part_in_r²SCAN_eV": 1.35, "final-state_part_in_r²SCAN_eV": -2.41}], "in_r²SCAN": {"bader_charge_without_and_with_the_hole_e": [-0.36, -1.21], "species'_gain_of_bader_electrons_with_the_hole": 0.86, "correction_for_the_hole's_images_already_included_eV": 0.0}}, {"line": "C 1s", "atom": "C3", "which_is": "C in Ru(C6H6)(chd), bonded to H and 2 C, and to Ru of the surface", "atoms_like_it_with_itself": 4, "bond_lengths_ang": {"H": [1.09], "C": [1.42, 1.49], "surface Ru": [2.27]}, "height_over_the_clean_face's_outermost_heavy_atom_ang": 2.3, "binding_energy_eV": {"r²SCAN": 283.94, "RPBE": 283.98, "PBEsol": 284.08}, "shifts": [{"from": "free Ru(C6H6)(chd)'s C bonded to H, 2 C and Ru (the one at 289.70 eV in r²SCAN, 1.42, 1.43 and 2.13 Å from its heavy neighbours)", "eV": {"RPBE": -1.11, "PBEsol": -0.98}, "initial-state_part_in_r²SCAN_eV": 1.38, "final-state_part_in_r²SCAN_eV": -2.4}], "in_r²SCAN": {"bader_charge_without_and_with_the_hole_e": [-0.12, -1.19], "species'_gain_of_bader_electrons_with_the_hole": 0.89, "range_of_the_like_atoms'_initial-state_shifts_from_this_one_eV": [-0.25, 0.24], "correction_for_the_hole's_images_already_included_eV": -0.01}}, {"line": "C 1s", "atom": "C4", "which_is": "C in Ru(C6H6)(chd), bonded to H, 2 C and Ru", "atoms_like_it_with_itself": 4, "bond_lengths_ang": {"H": [1.09], "C": [1.43, 1.49], "Ru": [2.15]}, "height_over_the_clean_face's_outermost_heavy_atom_ang": 2.7, "binding_energy_eV": {"r²SCAN": 284.08, "RPBE": 284.1, "PBEsol": 284.2}, "shifts": [{"from": "free Ru(C6H6)(chd)'s C bonded to H, 2 C and Ru (the one at 289.69 eV in r²SCAN, 1.42, 1.43 and 2.13 Å from its heavy neighbours)", "eV": {"RPBE": -0.98, "PBEsol": -0.86}, "initial-state_part_in_r²SCAN_eV": 1.42, "final-state_part_in_r²SCAN_eV": -2.29}], "in_r²SCAN": {"bader_charge_without_and_with_the_hole_e": [-0.21, -1.18], "species'_gain_of_bader_electrons_with_the_hole": 0.88, "range_of_the_like_atoms'_initial-state_shifts_from_this_one_eV": [-0.26, 0.19], "correction_for_the_hole's_images_already_included_eV": -0.01}}, {"line": "C 1s", "atom": "C5", "which_is": "C in Ru(C6H6)(chd), bonded to 2 H and 2 C", "atoms_like_it_with_itself": 2, "bond_lengths_ang": {"H": [1.09, 1.1], "C": [1.52, 1.53]}, "height_over_the_clean_face's_outermost_heavy_atom_ang": 3.1, "binding_energy_eV": {"r²SCAN": 284.42, "RPBE": 284.44, "PBEsol": 284.46}, "shifts": [{"from": "free Ru(C6H6)(chd)'s C bonded to 2 H and 2 C", "eV": {"r²SCAN": -0.57, "RPBE": -0.7, "PBEsol": -0.59}, "initial-state_part_in_r²SCAN_eV": 1.45, "final-state_part_in_r²SCAN_eV": -2.02}], "in_r²SCAN": {"bader_charge_without_and_with_the_hole_e": [-0.01, -1.06], "species'_gain_of_bader_electrons_with_the_hole": 0.74, "range_of_the_like_atoms'_initial-state_shifts_from_this_one_eV": [0.0, 0.16], "correction_for_the_hole's_images_already_included_eV": -0.04}}, {"line": "Ru 3d5/2", "atom": "Ru6", "which_is": "surface Ru bonded to 6 Al and 4 Ru, and to 2 C of the species", "atoms_like_it_with_itself": 3, "bond_lengths_ang": {"Al": [2.5, 2.54, 2.61, 2.63, 2.68, 2.71], "Ru": [2.94, 3.06, 3.07, 3.09], "species C": [2.19, 2.32]}, "height_over_the_clean_face's_outermost_heavy_atom_ang": 0.2, "binding_energy_eV": {"r²SCAN": 279.0, "RPBE": 279.02, "PBEsol": 279.0}, "shifts": [{"from": "the substrate's own line", "eV": {"r²SCAN": 0.33, "RPBE": 0.31, "PBEsol": 0.31}, "initial-state_part_in_r²SCAN_eV": 0.33, "final-state_part_in_r²SCAN_eV": 0.0}], "in_r²SCAN": {"bader_charge_without_and_with_the_hole_e": [-1.33, -1.27], "range_of_the_like_atoms'_initial-state_shifts_from_this_one_eV": [-0.08, 0.03], "correction_for_the_hole's_images_already_included_eV": 0.0}}, {"line": "Al 2p3/2", "atom": "Al7", "which_is": "surface Al bonded to 6 Ru and 4 Al, and to 2 C of the species", "atoms_like_it_with_itself": 1, "bond_lengths_ang": {"Ru": [2.45, 2.47, 2.53, 2.54, 2.58, 2.59], "Al": [2.85, 2.86, 2.93, 2.95], "species C": [2.22, 2.24]}, "height_over_the_clean_face's_outermost_heavy_atom_ang": -0.2, "binding_energy_eV": {"r²SCAN": 72.05, "RPBE": 72.11, "PBEsol": 72.07}, "shifts": [{"from": "the substrate's own line", "eV": {"r²SCAN": 0.43, "RPBE": 0.4, "PBEsol": 0.4}, "initial-state_part_in_r²SCAN_eV": 0.47, "final-state_part_in_r²SCAN_eV": -0.04}], "in_r²SCAN": {"bader_charge_without_and_with_the_hole_e": [2.05, 0.76], "correction_for_the_hole's_images_already_included_eV": 0.0}}, {"line": "Ru 3d5/2", "atom": "Ru8", "which_is": "surface Ru bonded to 6 Al and 4 Ru, and to Ru of the species", "atoms_like_it_with_itself": 1, "bond_lengths_ang": {"Al": [2.53, 2.54, 2.59, 2.62, 2.63, 2.63], "Ru": [2.98, 2.99, 3.09, 3.1], "species Ru": [3.02]}, "height_over_the_clean_face's_outermost_heavy_atom_ang": 0.1, "binding_energy_eV": {"r²SCAN": 278.66, "RPBE": 278.68, "PBEsol": 278.68}, "shifts": [{"from": "the substrate's own line", "eV": {"r²SCAN": 0.0, "RPBE": -0.03, "PBEsol": 0.0}, "initial-state_part_in_r²SCAN_eV": 0.11, "final-state_part_in_r²SCAN_eV": -0.11}], "in_r²SCAN": {"bader_charge_without_and_with_the_hole_e": [-1.59, -1.44], "correction_for_the_hole's_images_already_included_eV": 0.0}}, {"line": "Ru 3d5/2", "atom": "Ru9", "which_is": "surface Ru bonded to 6 Al and 4 Ru, and to Ru of the species", "atoms_like_it_with_itself": 1, "bond_lengths_ang": {"Al": [2.56, 2.61, 2.61, 2.64, 2.64, 2.66], "Ru": [2.97, 2.99, 3.05, 3.07], "species Ru": [2.35]}, "height_over_the_clean_face's_outermost_heavy_atom_ang": 0.1, "binding_energy_eV": {"r²SCAN": 279.08, "RPBE": 279.09, "PBEsol": 279.08}, "shifts": [{"from": "the substrate's own line", "eV": {"r²SCAN": 0.42, "RPBE": 0.38, "PBEsol": 0.39}, "initial-state_part_in_r²SCAN_eV": 0.53, "final-state_part_in_r²SCAN_eV": -0.11}], "in_r²SCAN": {"bader_charge_without_and_with_the_hole_e": [-1.53, -1.46], "correction_for_the_hole's_images_already_included_eV": 0.0}}, {"line": "Al 2p3/2", "atom": "Al10", "which_is": "surface Al bonded to 6 Ru and 3 Al, and to Ru of the species", "atoms_like_it_with_itself": 2, "bond_lengths_ang": {"Ru": [2.43, 2.49, 2.5, 2.53, 2.57, 2.61], "Al": [2.78, 2.88, 2.95], "species Ru": [2.58]}, "height_over_the_clean_face's_outermost_heavy_atom_ang": -0.2, "binding_energy_eV": {"r²SCAN": 71.5, "RPBE": 71.62, "PBEsol": 71.59}, "shifts": [{"from": "the substrate's own line", "eV": {"r²SCAN": -0.12, "RPBE": -0.09, "PBEsol": -0.08}, "initial-state_part_in_r²SCAN_eV": 0.06, "final-state_part_in_r²SCAN_eV": -0.18}], "in_r²SCAN": {"bader_charge_without_and_with_the_hole_e": [1.91, 0.51], "range_of_the_like_atoms'_initial-state_shifts_from_this_one_eV": [0.0, 0.2], "correction_for_the_hole's_images_already_included_eV": 0.0}}], "agreement_of_the_functionals": {"shifts_whose_sign_they_agree_on": 9, "shifts_whose_sign_they_disagree_on": 0, "other_shifts_within_0.1_eV_of_zero_in_one_or_more": 2, "their_mean_span": "0.08 eV, or 13% of the shifts' mean size"}, "clean_face's_top_atoms'_binding_energies_in_r²SCAN_eV": ["Ru bonded to 6 Al and 4 Ru, 0.0 Å deep: 278.53", "Al bonded to 6 Ru and 4 Al, 0.0 Å deep: 71.71", "Al bonded to 8 Ru and 6 Al, 2.1 Å deep: 71.68", "Ru bonded to 8 Al and 6 Ru, 2.1 Å deep: 278.81"], "structure": {"about": "In Å, with z along the outward normal. The atoms with lines are numbered, and the rest of the species and the slab's nearest atoms follow.", "cell_ang": [[11.907, 0.0, 0.0], [-5.954, 8.42, 0.0], [0.0, 0.0, 22.0]], "atoms": ["Ru1 0.00 0.00 0.00", "C2 4.01 0.28 0.04", "C3 -3.06 0.69 0.44", "C4 -1.95 -0.20 0.88", "C5 -1.68 2.64 1.26", "Ru6 3.03 -2.51 -1.67", "Al7 4.49 -0.45 -2.00", "Ru8 -0.06 -2.46 -1.74", "Ru9 0.03 1.58 -1.74", "Al10 1.55 -0.52 -1.99", "C 2.89 1.02 0.58", "C 3.96 -1.24 0.03", "C 2.72 -1.89 0.40", "C 1.65 -1.09 1.02", "C 1.81 0.30 1.24", "H 3.13 1.99 1.01", "H 5.00 0.67 0.33", "H 4.88 -1.71 0.40", "H 2.82 -2.88 0.83", "H 1.02 -1.65 1.71", "H 1.42 0.76 2.15", "C -1.21 1.70 2.37", "C -1.03 0.29 1.86", "C -2.94 2.10 0.59", "H -1.87 3.65 1.64", "H -0.85 2.73 0.54", "H -0.28 2.08 2.80", "H -1.95 1.69 3.18", "H -0.65 -0.42 2.59", "H -2.21 -1.26 0.89", "H -4.05 0.26 0.62", "H -3.85 2.62 0.86", "Ru 3.01 1.55 -1.57", "Ru -3.04 1.70 -1.60", "Ru 2.99 -0.47 -3.96", "Ru 5.96 -0.43 -3.96", "Ru -0.03 -0.43 -3.92", "Al -1.64 -0.48 -1.89", "Al 1.47 3.70 -1.81", "Ru 5.92 1.69 -1.86", "Al -1.47 -2.57 -3.91", "Ru 5.97 -2.57 -1.80", "Al 1.51 1.65 -3.88", "Al 4.46 -4.69 -1.86", "Al 1.46 -2.57 -3.88", "Al 1.46 -4.62 -1.84", "Al 7.43 -0.43 -1.89", "Al -1.51 -4.66 -1.82", "Al -1.54 1.66 -3.86", "Al 4.49 -2.57 -3.92", "Al 4.44 1.66 -3.92", "Ru -3.04 -2.62 -1.87", "Ru -0.01 3.73 -3.91", "Ru 2.96 -4.63 -3.89", "Ru -0.01 -4.68 -3.91"]}, "run_times": ["the ground state of a slab in VASP, in PBEsol and then RPBE and then r²SCAN (91 atoms): 743 s on 16 vCPUs (AMD EPYC).", "a core hole of a slab in VASP, in PBEsol and then RPBE and then r²SCAN, 10 runs (91 atoms): 878 to 2,172 s each on 16 vCPUs (AMD EPYC, Intel Xeon)."]}